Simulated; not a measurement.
{"material": "amorphous SiO₂/largely crystalline HfO₂ with an oxide layer of 75% Mo and 25% Pa", "family": "dipole layers between amorphous silica and largely crystalline hafnia", "design": {"dopant": "Pa", "codopant": "Mo", "share": 75}, "added_cations_1e14_per_cm2": {"Mo": 5.44, "Pa": 1.81}, "method": "Learned potentials made this structure. NEP89 quenched the two films, and PET-MAD relaxed them, and then, with every mass set to 25 u, melted the middle of the stack at 5000 K, held it at 3200 K for 4.5 ps, cooled it to 1400 K in 9 ps and then to 100 K, and relaxed it. r²SCAN at 500 eV (PAW, Γ point, dipole correction) then relaxed it for up to 12 steps, towards 0.12 eV/Å. Atoms tagged 0 stayed where the potentials put them, and those tagged 2 moved as one body. The undoped stacks' and crystalline oxides' values were calculated beforehand in the DFT code, with the same PAW files. A threshold shift is the vacuum step of a blank, which is the same stack with a layer of HfO₂, less this stack's.", "check_against_measurements": "This method missed its check: for six elements, differences between mean shifts were 0.32 V off, where 0.25 was allowed and predicting no change gives 0.44. That supports a large change's direction, and not its size. The other quantities are unchecked. No measured shift was compared for Mo. No measured shift was compared for Pa.", "limits": "There is no silicon channel, gate metal or fixed charge, and the layer was put at the interface by hand. The potentials have no explicit long-range electrostatics. PET-MAD's energies favour large dipoles more than r²SCAN's do, so it probably exaggerates differences between layers. The slab's free faces can set its gap. The melt's height is fixed by an assumed volume for each oxide, which the added thickness mostly repeats.", "note": "This is one small glass. Its step scatters from glass to glass by 0.6 to 1.2 V, depending on the layer, so only the mean of many is a prediction. A state's shares are as the DFT code divides it among the atoms, and another division would give other shares.", "zero_of_the_shifts": "The blank only adds HfO₂ to HfO₂, which should shift nothing, yet its vacuum step lies 0.26 ± 0.05 V from that of the stack with no layer, for an unknown cause. So the zero of these shifts is unsure by about that much, and those from the blank were mostly more negative than the measured ones. This layer's mean shift is negative from the blank and positive from the stack with no layer, so the calculation doesn't show which way it moves a threshold.", "threshold_shift_of_all_cells_V": {"mean": -0.238, "standard_error": 0.08, "cells": 124, "mean_from_the_stack_with_no_layer": 0.026}, "left_out_of_the_mean_because": "the gap was under 0.2 eV", "r2SCAN": {"vacuum_step_hafnia_less_silica_eV": -2.644, "slab_gap_eV": 0.026, "highest_filled_state_shares": {"O": 0.96, "Si": 0.04, "Hf": 0.0, "Mo": 0.0, "Pa": 0.0}, "lowest_empty_state_shares": {"O": 0.36, "Si": 0.01, "Hf": 0.01, "Mo": 0.58, "Pa": 0.04}, "threshold_shift_V": 0.819, "largest_force_left_eV_per_angstrom": 0.367, "dopants": {"Mo": {"effective_coordination_number": 3.9, "oxygen_bond_angstrom": 1.785, "share_of_its_oxygens_on_Si": 0.21, "share_of_its_oxygens_on_Hf": 0.38}, "Pa": {"effective_coordination_number": 4.97, "oxygen_bond_angstrom": 2.139, "share_of_its_oxygens_on_Si": 0.18, "share_of_its_oxygens_on_Hf": 0.55}}, "Si_O_Si_bridges": 43, "oxygens_on_one_Si": 10, "O_O_bonds": 0}, "structure_from_the_learned_potentials": {"cell_angstrom": [10.5, 10.5, 31.0], "elements": "O Si O O O O O O Si Si O O O Si O O O Si O O Si O O O Si Si O Si Si Si Si O O O O O O Si Si O Si O Si O O O O O Si Si O O O Si O O O Si O O Si O Si O O Si Si O O O O O Hf O O O Hf O O O O O O O O O Hf O Hf O O O O O O O Hf O O O O O Hf O Hf O O O Hf O Hf Hf Hf O O O Hf O Hf Hf O O O Hf Hf O Hf O Hf O O Hf O O O Hf O Hf Hf Hf O Hf O O Mo O O O O Pa O O O O O O O O O Pa O O O Mo O Mo O O Mo Mo Mo O O O O", "tags": "1100001100011111010100011011000110001000100101011100010010010101011010002121112222112222121221221112211112122222121211112112212221221111121221111111111111111111111111111111111", "positions_angstrom": [[2.608, 7.276, 15.486], [1.536, 2.026, 9.803], [7.84, 9.416, 5.876], [8.157, 5.403, 7.666], [1.144, 0.239, 6.123], [3.814, 4.537, 5.864], [7.109, 8.516, 10.246], [7.132, 0.78, 9.747], [5.002, 1.686, 6.399], [2.759, 5.348, 6.826], [5.724, 2.92, 5.653], [4.492, 1.204, 12.542], [4.929, 10.133, 10.407], [0.378, 5.118, 16.061], [5.984, 7.598, 16.686], [8.653, 6.74, 11.885], [7.448, 3.324, 9.174], [9.518, 5.397, 11.445], [1.737, 1.59, 8.245], [4.732, 8.798, 14.484], [8.158, 5.497, 6.038], [0.932, 2.723, 5.925], [3.029, 6.828, 6.245], [9.246, 5.19, 9.886], [9.077, 10.364, 13.247], [9.995, 9.21, 8.929], [9.801, 8.441, 10.358], [1.711, 4.345, 11.571], [6.322, 9.556, 6.442], [4.019, 7.942, 6.86], [8.679, 4.283, 8.716], [5.151, 5.568, 10.263], [0.638, 5.59, 11.608], [1.177, 5.092, 6.725], [6.14, 9.698, 8.06], [0.122, 8.522, 5.88], [1.099, 3.228, 12.629], [4.744, 5.787, 8.722], [5.435, 4.437, 6.107], [9.903, 0.354, 8.978], [4.689, 5.348, 11.793], [5.652, 0.36, 5.782], [0.051, 3.935, 6.503], [9.998, 3.857, 16.524], [9.838, 3.474, 7.898], [5.158, 2.322, 10.372], [8.956, 8.503, 7.916], [8.144, 10.402, 14.616], [10.172, 2.594, 12.074], [6.356, 2.131, 9.254], [4.578, 7.365, 8.297], [5.369, 8.294, 6.028], [9.338, 4.465, 5.549], [8.431, 8.241, 11.181], [8.583, 6.984, 5.638], [2.973, 9.179, 6.77], [1.909, 3.607, 10.133], [1.333, 9.26, 6.727], [5.412, 1.902, 7.944], [2.7, 1.146, 10.582], [9.041, 8.372, 6.294], [6.422, 2.252, 14.449], [1.845, 1.586, 6.625], [8.211, 9.45, 12.254], [5.596, 4.886, 7.669], [4.271, 1.037, 10.898], [6.362, 9.838, 9.64], [3.397, 1.702, 6.216], [0.107, 1.98, 10.633], [3.217, 5.222, 8.409], [0.969, 8.95, 8.284], [6.674, 5.241, 5.408], [6.59, 7.814, 25.165], [4.894, 6.717, 12.63], [0.046, 6.075, 25.538], [9.438, 6.208, 22.0], [8.47, 9.7, 20.194], [9.456, 2.535, 21.972], [2.488, 9.571, 25.586], [5.292, 9.563, 25.535], [2.806, 4.316, 23.762], [0.087, 4.327, 23.575], [4.651, 9.563, 21.726], [6.57, 2.7, 21.829], [2.488, 6.066, 25.58], [8.062, 0.817, 23.774], [6.588, 0.814, 25.162], [7.734, 9.568, 25.592], [0.309, 4.304, 21.383], [0.093, 0.818, 23.578], [5.369, 6.986, 19.397], [0.038, 2.578, 25.529], [2.812, 0.816, 23.77], [0.309, 6.267, 17.209], [5.343, 7.808, 23.577], [8.065, 7.821, 23.781], [9.735, 7.763, 17.836], [1.359, 5.987, 21.193], [7.154, 0.609, 20.54], [5.336, 4.313, 23.569], [2.482, 2.57, 25.58], [1.399, 1.621, 17.51], [5.369, 0.98, 21.436], [9.474, 9.652, 21.907], [10.11, 2.587, 18.023], [0.095, 7.832, 23.586], [5.005, 1.741, 19.459], [8.059, 4.322, 23.769], [3.926, 6.065, 24.052], [7.729, 2.568, 25.58], [9.177, 6.071, 24.065], [1.338, 4.32, 25.158], [6.088, 2.854, 18.112], [5.341, 0.81, 23.574], [1.506, 9.417, 21.59], [5.291, 6.059, 25.53], [5.361, 7.653, 21.461], [5.573, 4.145, 12.487], [0.518, 7.735, 21.564], [8.152, 6.233, 20.483], [5.287, 2.566, 25.528], [8.291, 9.36, 18.098], [0.786, 3.571, 19.297], [1.344, 7.821, 25.168], [1.339, 0.82, 25.163], [4.154, 6.105, 21.944], [3.928, 9.567, 24.057], [7.734, 6.064, 25.59], [9.172, 2.571, 24.055], [1.945, 4.541, 16.034], [0.044, 9.579, 25.549], [3.923, 2.567, 24.051], [4.077, 2.515, 21.874], [6.626, 5.887, 21.646], [7.224, 8.223, 20.78], [8.075, 2.587, 20.549], [9.736, 0.979, 19.86], [6.584, 4.315, 25.157], [0.593, 0.722, 21.464], [9.181, 9.571, 24.069], [2.813, 7.819, 23.774], [5.23, 4.339, 21.408], [1.469, 2.631, 21.586], [9.696, 7.791, 19.923], [8.193, 10.369, 16.455], [0.798, 9.086, 18.128], [4.167, 3.15, 17.221], [4.458, 5.591, 14.919], [7.918, 6.551, 18.346], [2.817, 2.582, 19.668], [0.096, 5.896, 14.675], [6.798, 0.805, 16.884], [2.052, 0.764, 19.907], [9.478, 8.553, 15.992], [9.169, 3.916, 12.092], [3.774, 4.298, 19.925], [9.522, 0.921, 16.742], [9.425, 1.406, 12.896], [6.46, 4.06, 19.677], [0.77, 8.006, 14.622], [2.445, 7.961, 13.097], [6.146, 4.719, 17.076], [9.063, 4.421, 20.228], [5.094, 2.664, 13.504], [3.146, 4.916, 12.021], [6.083, 6.402, 17.861], [3.494, 10.172, 17.674], [10.433, 9.515, 13.459], [1.855, 10.344, 17.326], [3.722, 4.687, 16.305], [3.871, 7.425, 14.079], [3.903, 5.889, 17.53], [3.844, 3.092, 14.603], [1.654, 9.914, 15.619], [8.091, 2.522, 18.419]]}, "structure_after_r2SCAN": {"cell_angstrom": [10.5, 10.5, 31.0], "elements": "O Si O O O O O O Si Si O O O Si O O O Si O O Si O O O Si Si O Si Si Si Si O O O O O O Si Si O Si O Si O O O O O Si Si O O O Si O O O Si O O Si O Si O O Si Si O O O O O Hf O O O Hf O O O O O O O O O Hf O Hf O O O O O O O Hf O O O O O Hf O Hf O O O Hf O Hf Hf Hf O O O Hf O Hf Hf O O O Hf Hf O Hf O Hf O O Hf O O O Hf O Hf Hf Hf O Hf O O Mo O O O O Pa O O O O O O O O O Pa O O O Mo O Mo O O Mo Mo Mo O O O O", "tags": "1100001100011111010100011011000110001000100101011100010010010101011010002121112222112222121221221112211112122222121211112112212221221111121221111111111111111111111111111111111", "positions_angstrom": [[3.608, 7.676, 15.558], [1.625, 2.026, 9.802], [7.84, 9.416, 5.876], [8.157, 5.403, 7.666], [1.144, 0.239, 6.123], [3.814, 4.537, 5.864], [7.239, 8.655, 10.422], [7.177, 0.8, 9.713], [5.002, 1.686, 6.399], [2.759, 5.348, 6.826], [5.724, 2.92, 5.653], [4.42, 1.286, 12.587], [5.012, 10.133, 10.468], [1.489, 5.567, 16.307], [7.217, 8.057, 16.802], [8.785, 6.736, 11.91], [7.448, 3.324, 9.174], [9.642, 5.399, 11.44], [1.737, 1.59, 8.245], [5.841, 8.875, 14.291], [8.158, 5.497, 6.038], [0.932, 2.723, 5.925], [3.029, 6.828, 6.245], [9.244, 5.149, 9.917], [9.548, 10.356, 13.37], [9.995, 9.21, 8.929], [9.885, 8.443, 10.364], [1.888, 4.368, 11.547], [6.322, 9.556, 6.442], [4.019, 7.942, 6.86], [8.679, 4.283, 8.716], [5.234, 5.556, 10.221], [0.775, 5.574, 11.505], [1.177, 5.092, 6.725], [6.14, 9.698, 8.06], [0.122, 8.522, 5.88], [1.298, 3.272, 12.634], [4.744, 5.787, 8.722], [5.435, 4.437, 6.107], [9.903, 0.354, 8.978], [4.861, 5.34, 11.761], [5.652, 0.36, 5.782], [0.051, 3.935, 6.503], [11.111, 4.283, 16.71], [9.838, 3.474, 7.898], [5.204, 2.298, 10.404], [8.956, 8.503, 7.916], [8.871, 10.461, 14.9], [10.36, 2.64, 12.112], [6.368, 2.13, 9.24], [4.578, 7.365, 8.297], [5.369, 8.294, 6.028], [9.338, 4.465, 5.549], [8.591, 8.274, 11.291], [8.583, 6.984, 5.638], [2.973, 9.179, 6.77], [2.126, 3.574, 10.149], [1.333, 9.26, 6.727], [5.412, 1.902, 7.944], [2.747, 1.075, 10.555], [9.041, 8.372, 6.294], [6.891, 2.035, 13.938], [1.845, 1.586, 6.625], [8.599, 9.386, 12.504], [5.596, 4.886, 7.669], [4.306, 1.023, 10.938], [6.428, 9.856, 9.65], [3.397, 1.702, 6.216], [0.208, 2.071, 10.636], [3.217, 5.222, 8.409], [0.969, 8.95, 8.284], [6.674, 5.241, 5.408], [7.844, 8.35, 25.34], [5.26, 6.703, 12.53], [1.3, 6.612, 25.714], [10.65, 6.771, 22.175], [9.7, 10.232, 20.379], [10.702, 3.046, 22.138], [3.742, 10.108, 25.761], [6.547, 10.099, 25.71], [4.061, 4.852, 23.937], [1.341, 4.863, 23.75], [5.871, 10.094, 21.935], [7.791, 3.226, 22.039], [3.743, 6.602, 25.755], [9.316, 1.353, 23.949], [7.842, 1.351, 25.337], [8.988, 10.104, 25.767], [1.514, 4.841, 21.538], [1.347, 1.354, 23.754], [6.578, 7.494, 19.56], [1.293, 3.115, 25.704], [4.066, 1.353, 23.946], [1.397, 6.688, 17.48], [6.597, 8.344, 23.752], [9.319, 8.357, 23.956], [10.849, 8.221, 18.005], [2.558, 6.521, 21.347], [8.399, 1.138, 20.769], [6.59, 4.849, 23.744], [3.736, 3.107, 25.756], [2.576, 2.019, 17.681], [6.596, 1.502, 21.606], [10.702, 10.18, 22.088], [11.302, 2.984, 18.175], [1.349, 8.369, 23.761], [6.222, 2.233, 19.647], [9.313, 4.859, 23.944], [5.181, 6.602, 24.227], [8.984, 3.104, 25.755], [10.431, 6.607, 24.24], [2.593, 4.856, 25.334], [7.303, 3.336, 18.289], [6.596, 1.346, 23.749], [2.723, 9.936, 21.784], [6.546, 6.595, 25.706], [6.569, 8.188, 21.617], [5.789, 4.149, 12.392], [1.72, 8.268, 21.727], [9.341, 6.781, 20.662], [6.542, 3.102, 25.703], [9.39, 9.886, 18.264], [1.921, 4.026, 19.445], [2.599, 8.357, 25.344], [2.593, 1.356, 25.338], [5.38, 6.634, 22.122], [5.182, 10.103, 24.232], [8.989, 6.6, 25.765], [10.426, 3.108, 24.23], [3.044, 4.971, 16.349], [1.298, 10.115, 25.725], [5.177, 3.103, 24.226], [5.3, 3.038, 22.034], [7.833, 6.424, 21.829], [8.428, 8.766, 20.971], [9.276, 3.138, 20.755], [10.995, 1.433, 20.01], [7.839, 4.852, 25.332], [1.832, 1.25, 21.636], [10.435, 10.108, 24.244], [4.067, 8.355, 23.949], [6.443, 4.868, 21.576], [2.708, 3.19, 21.727], [10.892, 8.348, 20.088], [9.196, 10.852, 16.65], [1.952, 9.555, 18.28], [5.39, 3.588, 17.396], [5.484, 5.871, 14.972], [9.095, 7.063, 18.545], [4.02, 3.098, 19.853], [1.208, 6.36, 14.929], [7.887, 1.429, 17.074], [3.334, 1.276, 20.146], [10.66, 8.99, 16.182], [9.342, 3.944, 12.176], [4.979, 4.805, 20.1], [10.574, 1.385, 16.719], [9.744, 1.405, 12.961], [7.679, 4.551, 19.883], [1.747, 8.486, 14.72], [3.28, 8.36, 13.214], [7.444, 5.175, 17.27], [10.247, 4.967, 20.451], [5.419, 2.642, 13.407], [3.31, 4.98, 12.044], [7.239, 6.874, 17.996], [4.621, 10.504, 17.712], [10.992, 9.626, 13.504], [2.985, 10.749, 17.398], [4.845, 5.073, 16.448], [4.756, 7.636, 14.077], [5.178, 6.324, 17.621], [4.619, 3.231, 14.822], [2.692, 10.351, 15.69], [9.306, 2.983, 18.642]]}, "run_times": ["melt and quench of 2 cells with the learned potential PET-MAD, 64 runs (175 atoms): 2,319 to 5,600 s each on 4 vCPUs (AMD EPYC, Intel Xeon).", "r²SCAN relaxation, 127 runs (175 atoms): 278 to 2,631 s each on 16 vCPUs (AMD EPYC, Intel Xeon).", "HSE06 single point, 4 runs (175 atoms): 526 to 1,227 s each on 16 vCPUs (AMD EPYC, Intel Xeon)."]}